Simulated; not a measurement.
{"formula": "MnNiRh14", "space_group": "P4/mmm", "property": "magnetic ground state among collinear orders", "method": {"name": "r²SCAN", "program": "dft", "known_error": "On metals of V to Ni other than oxides and halides in our tests, it told rightly whether a magnet has a net moment or is an antiferromagnet in 82 of 96, made strong magnets' net moments 14% too large on average, and gave moments to 13 of 22 that have no magnetic order. Its competing phases and elements may have used any of our builds. Put on one zero, their energies agreed within 0.13 meV per atom in nine of ten, but about one magnetic run in fifty ended in another state."}, "notes": ["The moments are spins alone, and a site's is that within a sphere whose radius is about 0.4 of its atom's shortest bond.", "A label such as Rh1 counts that element's sites, in the structure's order.", "Moments that are too large can reverse the polarisation's sign, as they do in iron.", "In our tests r²SCAN made most magnetic metals' net moments too large, a few by over half. A weak moment can be several times too large, and even a large one may not be real."], "caution": "Some of these results are doubtful; see the notes after them.", "structure": {"cell": {"a": 5.354, "c": 7.579}, "sites": [["Mn", "1a", 0, 0, 0], ["Ni", "1c", 0.5, 0.5, 0], ["Rh", "1b", 0, 0, 0.5], ["Rh", "1d", 0.5, 0.5, 0.5], ["Rh", "2e", 0, 0.5, 0.5], ["Rh", "2f", 0, 0.5, 0], ["Rh", "8r", 0.2511, 0.2511, 0.2483]], "relaxed_in": "r²SCAN", "starting_structure": "a calculated one from the Alexandria database"}, "values": {"magnetic_order": "ferrimagnetic", "kind_of_order_is_decided_in_this_method": true, "net_moment_μB_per_formula_unit": 0.66, "magnetisation_T": 0.035, "site_moments_μB": {"Mn": -3.67, "Ni": 0.95, "Rh1": 0.03, "Rh2": 0.67, "Rh3": 0.34, "Rh4": 0.24, "Rh5": 0.21}, "spin_polarisation_at_fermi_level_percent": -3, "list_of_orders": [{"order": "parallel spins on Mn with Ni and Rh2 opposed", "energy_meV_per_magnetic_atom": -33}, {"order": "spins opposed in all of the Mn–Mn pairs at 5.35 Å and all at 7.57 Å", "energy_meV_per_magnetic_atom": -17.7}, {"order": "spins opposed in half of the Mn–Mn pairs at 5.35 Å and none at 7.57 Å", "energy_meV_per_magnetic_atom": -16.9}, {"order": "spins opposed in none of the Mn–Mn pairs at 5.35 Å and all at 7.57 Å", "energy_meV_per_magnetic_atom": -8.9}, {"order": "parallel spins", "energy_meV_per_magnetic_atom": 0}]}, "ground_state": {"method": "r²SCAN", "program": "dft", "energy_above_hull_meV_per_atom": 27}, "notes_on_the_results": {"notes": ["By their coarse meshes of k-points, the list's energies can be several meV off.", "The polarisation is averaged over about 0.1 eV, and is negative since it favours the minority spin.", "Spins are opposed in all of the Mn–Ni pairs at 3.79 Å and in none of the Mn–Mn pairs at 5.35 Å.", "This is the lowest state found from seven collinear starts. The list's distances and energies, per Mn or Ni atom, are from rougher runs with fewer k-points, on the structure relaxed from parallel spins. With the two compared states relaxed and with the full k-points, the best other state whose large spins aren't parallel lies 4.7 meV per Mn or Ni atom higher. The list leaves out further states, from −5.7 up."]}}